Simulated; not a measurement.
{"formula": "RbY(TeO3)2", "space_group": "Pnma", "property": "the gap in a hybrid whose share of exact exchange follows the crystal's screening", "method": {"name": "a dielectric-dependent hybrid, starting from the crystal as relaxed in r²SCAN", "program": "dft", "run_in": "DD-r²SCANH with spin–orbit coupling", "in_general": "DD-r²SCANH is r²SCAN with a share 1/ε∞ of exact exchange at every range. Elements beyond Ni bring spin–orbit coupling, except beside some lanthanides. Zero-point motion, narrowing wide gaps by up to 1 eV, is omitted. Allowing for both, over 39 solids (Riemelmoser et al., 2026, Nat. Commun. 17, 8323) its mean error was 0.1 eV for gaps under 4.5 eV and 0.4 above. HSE06 rivals it only below 2 eV. The DFT code gives the permittivity and the levels, and our own scripts find the band edges among them.", "caveats": ["This hybrid has no fitted number, but its authors chose r²SCAN as its base by agreement with measured band gaps, and this crystal may have been among those compared."]}, "notes": ["The DFT code calculated the crystal as relaxed in r²SCAN, with no atom moved, in the dielectric-dependent hybrid DD-r²SCANH, which here is r²SCAN with 30.1% exact exchange at every range."], "values": {"band_gap_by_DD-r²SCANH_in_eV": 5.6, "excess_of_the_least_direct_gap_over_the_band_gap_by_DD-r²SCANH_in_eV": 0, "electronic_permittivity_by_r²SCAN": 3.32}, "structure": {"cell": {"a": 13.821, "b": 6.062, "c": 8.679}, "sites": [["Rb", "4c", 0.1338, 0.25, 0.0045], ["Y", "4c", 0.4073, 0.25, 0.7875], ["Te", "4c", 0.1954, 0.25, 0.506], ["Te", "4c", 0.4232, 0.25, 0.2165], ["O", "4c", 0.3273, 0.25, 0.5571], ["O", "4c", 0.4778, 0.25, 0.0203], ["O", "8d", 0.0081, 0.5143, 0.8003], ["O", "8d", 0.1985, 0.0131, 0.3691]], "relaxed_in": "r²SCAN", "starting_structure": "a measured one from the Crystallography Open Database"}, "notes_on_the_results": {"notes": ["That share is the inverse of the electronic permittivity, which by perturbation theory in r²SCAN is 3.32, the mean of the principal values 3.21, 3.22 and 3.52.", "Band gap in DD-r²SCANH, with spin–orbit coupling: 5.60 eV, direct, at Γ. Without the coupling the band gap is the same. The change that the coupling makes was found on a coarser k-mesh."]}, "run_times": {"this_calculation": ["r²SCAN DFPT permittivity and Born charges with their ground state (40 atoms, 12 k-points, further k-points of its own for the field's response): 29 s on 16 vCPUs (AMD EPYC).", "r²SCAN-based global hybrid single point with band energies (40 atoms, 8 k-points, bands at 4 k-points): 1.7 min on 32 vCPUs (AMD EPYC).", "r²SCAN-based global hybrid single point with band energies (40 atoms, 6 k-points, bands at 6 k-points): 3.4 min on 16 vCPUs (AMD EPYC).", "r²SCAN+SOC single point with band energies (40 atoms, 12 k-points, with a search for the band edges over many further k-points): 24 s on 16 vCPUs (AMD EPYC).", "r²SCAN-based global hybrid+SOC single point (40 atoms, 6 k-points): 7.0 min on 32 vCPUs (AMD EPYC).", "Together these used 5.8 vCPU-hours."]}}